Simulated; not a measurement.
{"material": "amorphous Tb₀.₇P₀.₃O₁.₁N₀.₄₇ on GaN", "family": "amorphous insulators on GaN and silicon carbide", "design": {"channel": "GaN", "host": "Tb", "guest": "P", "share": 0.3, "nitrogen": 0.3}, "what": "one periodic stack of amorphous Tb₀.₇P₀.₃O₁.₁N₀.₄₇ and GaN(0001), with two interfaces", "formula": "Ga120Tb30H18N143O52P13", "method": "Quenched from the melt with the learned potential PET-MAD, and partly relaxed in r²SCAN (our DFT code) with the channel's inner planes held. The barriers use this stack's line-up, HSE06 edges for the channel, and dielectric-dependent PBE0 edges for the vibrating glass. The channel is two mirrored halves, whose backs are capped with hydrogen and face each other across a gap.", "check_against_measurements": {"summary": "Barriers for holes were compared with 18 photoemission values from three groups, mostly of simple oxides on GaN. A change of insulator within one group's values was 0.63 eV off, against 1.03 eV for predicting no change, but among the metal oxides alone it was hardly better than predicting no change. Barriers for electrons failed the same check (1.6 eV off, no better than no change), and oxynitrides, the interface's own dipole and the other properties are unchecked.", "properties": {"barrier for holes": {"bar": "missed, with an error in a change of 0.63 eV, where 0.5 was allowed and predicting no change gives 1.03", "least_change_taken_as_resolved": "0.65 eV"}}, "failed": {"barrier for electrons": "an error in a change of 1.63 eV, against a bar of 0.50 and 1.60 for predicting no change"}}, "known_limit": "Against 12 measured cases on GaN and SiC, ten of this method's conduction edges were within about 0.8 eV, as often high as low. MgO's was about 3 eV too low, and that of an oxide of Al and Ti 1.5 eV too high. So a change in the barrier for electrons between insulators was no better than predicting none. Where our DFT code holds a lanthanide's 4f shell in the core, it uses pslibrary's PAW files with an added f projector. That projector was set by agreement with VASP, so a repeat in VASP isn't wholly independent.", "caveats": ["The learned potential treated Tb as Y. DFT has Tb with its 4f shell in the core, so the edges leave out any 4f levels.", "By our own rule, a cell is partly crystallised if its cations' strongest Bragg peak is over half a perfect crystal's. Glassy ones have 0.15 to 0.4 of it, and some lie between.", "The hybrid's gaps of these glasses can miss those of real films by about 2 eV either way. Silica's is 9.9 eV against a measured 8.9 (Afanas'ev and Stesmans, 2000), and MgO's barriers on GaN are 2.3 eV for holes and 0.1 for electrons, against a measured 1.2 and 2.8 (Supardan and colleagues, 2019)."], "quench_ps": 13.8, "partly_crystallised": false, "strongest_bragg_peak_of_the_cations": 0.241, "barriers_ev": {"electrons": 2.244, "holes": -0.627}, "r2scan_gap_at_one_k_point_ev": 1.345, "largest_force_left_ev_angstrom": 0.121, "structure_from_learned_potential": {"lattice_angstrom": [[9.567, 5.524, 0.0], [-9.567, 5.524, 0.0], [0.0, 0.0, 46.069]], "sites_fractional": [["Ga", 0.9991, 0.4951, 0.6117], ["Ga", 0.1685, 0.8367, 0.6057], ["Ga", 0.9947, 0.9926, 0.6092], ["Ga", 0.173, 0.3313, 0.6142], ["Ga", 0.3316, 0.6622, 0.6052], ["Ga", 0.3326, 0.1665, 0.6053], ["Ga", 0.5044, 0.5074, 0.6107], ["Ga", 0.6644, 0.8348, 0.6056], ["Ga", 0.5, 0.9979, 0.6048], ["Ga", 0.6641, 0.3302, 0.6114], ["Ga", 0.8373, 0.6634, 0.6072], ["Ga", 0.831, 0.1619, 0.612], ["N", 0.1627, 0.6641, 0.5963], ["N", 0.3343, 0.0007, 0.5929], ["N", 0.1626, 0.1623, 0.5959], ["N", 0.3328, 0.4947, 0.5948], ["N", 0.4949, 0.8308, 0.5924], ["N", 0.501, 0.3373, 0.5963], ["N", 0.6711, 0.6678, 0.5945], ["N", 0.8332, 0.0016, 0.5948], ["N", 0.6683, 0.1658, 0.5957], ["N", 0.8337, 0.4936, 0.5958], ["N", 0.0016, 0.8325, 0.5938], ["N", 0.0021, 0.3301, 0.5983], ["Ga", 0.1651, 0.6653, 0.5525], ["Ga", 0.3335, 0.0002, 0.5509], ["Ga", 0.1651, 0.1667, 0.5531], ["Ga", 0.333, 0.4974, 0.5528], ["Ga", 0.4995, 0.833, 0.5508], ["Ga", 0.5015, 0.3353, 0.5531], ["Ga", 0.6668, 0.666, 0.5523], ["Ga", 0.8338, 0.0014, 0.5525], ["Ga", 0.6686, 0.1679, 0.5529], ["Ga", 0.8337, 0.4984, 0.5531], ["Ga", 0.9997, 0.8338, 0.5518], ["Ga", 0.0008, 0.3326, 0.5545], ["N", 0.0, 0.5, 0.5388], ["N", 0.1667, 0.8333, 0.5388], ["N", 0.0, 0.0, 0.5388], ["N", 0.1667, 0.3333, 0.5388], ["N", 0.3333, 0.6667, 0.5388], ["N", 0.3333, 0.1667, 0.5388], ["N", 0.5, 0.5, 0.5388], ["N", 0.6667, 0.8333, 0.5388], ["N", 0.5, 0.0, 0.5388], ["N", 0.6667, 0.3333, 0.5388], ["N", 0.8333, 0.6667, 0.5388], ["N", 0.8333, 0.1667, 0.5388], ["Ga", 0.0, 0.5, 0.4963], ["Ga", 0.1667, 0.8333, 0.4963], ["Ga", 0.0, 0.0, 0.4963], ["Ga", 0.1667, 0.3333, 0.4963], ["Ga", 0.3333, 0.6667, 0.4963], ["Ga", 0.3333, 0.1667, 0.4963], ["Ga", 0.5, 0.5, 0.4963], ["Ga", 0.6667, 0.8333, 0.4963], ["Ga", 0.5, 0.0, 0.4963], ["Ga", 0.6667, 0.3333, 0.4963], ["Ga", 0.8333, 0.6667, 0.4963], ["Ga", 0.8333, 0.1667, 0.4963], ["N", 0.1667, 0.6667, 0.4824], ["N", 0.3333, 1.0, 0.4824], ["N", 0.1667, 0.1667, 0.4824], ["N", 0.3333, 0.5, 0.4824], ["N", 0.5, 0.8333, 0.4824], ["N", 0.5, 0.3333, 0.4824], ["N", 0.6667, 0.6667, 0.4824], ["N", 0.8333, 1.0, 0.4824], ["N", 0.6667, 0.1667, 0.4824], ["N", 0.8333, 0.5, 0.4824], ["N", 0.0, 0.8333, 0.4824], ["N", 1.0, 0.3333, 0.4824], ["Ga", 0.1667, 0.6667, 0.4399], ["Ga", 0.3333, 1.0, 0.4399], ["Ga", 0.1667, 0.1667, 0.4399], ["Ga", 0.3333, 0.5, 0.4399], ["Ga", 0.5, 0.8333, 0.4399], ["Ga", 0.5, 0.3333, 0.4399], ["Ga", 0.6667, 0.6667, 0.4399], ["Ga", 0.8333, 1.0, 0.4399], ["Ga", 0.6667, 0.1667, 0.4399], ["Ga", 0.8333, 0.5, 0.4399], ["Ga", 0.0, 0.8333, 0.4399], ["Ga", 1.0, 0.3333, 0.4399], ["N", 0.0, 0.5, 0.426], ["N", 0.1667, 0.8333, 0.426], ["N", 0.0, 0.0, 0.426], ["N", 0.1667, 0.3333, 0.426], ["N", 0.3333, 0.6667, 0.426], ["N", 0.3333, 0.1667, 0.426], ["N", 0.5, 0.5, 0.426], ["N", 0.6667, 0.8333, 0.426], ["N", 0.5, 0.0, 0.426], ["N", 0.6667, 0.3333, 0.426], ["N", 0.8333, 0.6667, 0.426], ["N", 0.8333, 0.1667, 0.426], ["Ga", 0.0, 0.5, 0.3835], ["Ga", 0.1667, 0.8333, 0.3835], ["Ga", 0.0, 0.0, 0.3835], ["Ga", 0.1667, 0.3333, 0.3835], ["Ga", 0.3333, 0.6667, 0.3835], ["Ga", 0.3333, 0.1667, 0.3835], ["Ga", 0.5, 0.5, 0.3835], ["Ga", 0.6667, 0.8333, 0.3835], ["Ga", 0.5, 0.0, 0.3835], ["Ga", 0.6667, 0.3333, 0.3835], ["Ga", 0.8333, 0.6667, 0.3835], ["Ga", 0.8333, 0.1667, 0.3835], ["N", 0.1667, 0.6667, 0.3696], ["N", 0.3333, 1.0, 0.3696], ["N", 0.1667, 0.1667, 0.3696], ["N", 0.3333, 0.5, 0.3696], ["N", 0.5, 0.8333, 0.3696], ["N", 0.5, 0.3333, 0.3696], ["N", 0.6667, 0.6667, 0.3696], ["N", 0.8333, 1.0, 0.3696], ["N", 0.6667, 0.1667, 0.3696], ["N", 0.8333, 0.5, 0.3696], ["N", 0.0, 0.8333, 0.3696], ["N", 1.0, 0.3333, 0.3696], ["H", 0.3333, 1.0, 0.3475], ["H", 0.1667, 0.1667, 0.3475], ["H", 0.3333, 0.5, 0.3475], ["H", 0.5, 0.8333, 0.3475], ["H", 0.6667, 0.6667, 0.3475], ["H", 0.6667, 0.1667, 0.3475], ["H", 0.8333, 0.5, 0.3475], ["H", 0.0, 0.8333, 0.3475], ["H", 1.0, 0.3333, 0.3475], ["Ga", 0.001, 0.5054, 0.0006], ["Ga", 0.156, 0.8351, 0.0007], ["Ga", 0.9965, 0.9977, 0.0006], ["Ga", 0.1674, 0.3296, 0.9958], ["Ga", 0.3255, 0.6771, 0.9956], ["Ga", 0.3416, 0.1735, 0.9937], ["Ga", 0.4969, 0.4992, 0.004], ["Ga", 0.6641, 0.8324, 0.0016], ["Ga", 0.4964, 0.9978, 0.0063], ["Ga", 0.6686, 0.3353, 0.005], ["Ga", 0.828, 0.6629, 0.0013], ["Ga", 0.8332, 0.161, 0.9994], ["N", 0.1643, 0.6723, 0.0148], ["N", 0.3304, 0.0034, 0.0113], ["N", 0.1713, 0.1651, 0.0111], ["N", 0.3277, 0.5052, 0.0109], ["N", 0.4949, 0.8307, 0.014], ["N", 0.496, 0.3299, 0.0153], ["N", 0.6627, 0.6664, 0.0154], ["N", 0.8323, 0.9985, 0.0156], ["N", 0.6666, 0.1637, 0.014], ["N", 0.8354, 0.5007, 0.0159], ["N", 0.9924, 0.8322, 0.0154], ["N", 0.0001, 0.3333, 0.0119], ["Ga", 0.1669, 0.6673, 0.0564], ["Ga", 0.331, 0.0012, 0.0562], ["Ga", 0.168, 0.1671, 0.0548], ["Ga", 0.3307, 0.5009, 0.0551], ["Ga", 0.4987, 0.8306, 0.0569], ["Ga", 0.4979, 0.3318, 0.0571], ["Ga", 0.667, 0.667, 0.0572], ["Ga", 0.8338, 0.9999, 0.057], ["Ga", 0.6685, 0.1669, 0.0574], ["Ga", 0.8352, 0.5014, 0.0575], ["Ga", 0.9988, 0.8333, 0.057], ["Ga", 0.0007, 0.3335, 0.0553], ["N", 0.0, 0.5, 0.0703], ["N", 0.1667, 0.8333, 0.0703], ["N", 0.0, 0.0, 0.0703], ["N", 0.1667, 0.3333, 0.0703], ["N", 0.3333, 0.6667, 0.0703], ["N", 0.3333, 0.1667, 0.0703], ["N", 0.5, 0.5, 0.0703], ["N", 0.6667, 0.8333, 0.0703], ["N", 0.5, 0.0, 0.0703], ["N", 0.6667, 0.3333, 0.0703], ["N", 0.8333, 0.6667, 0.0703], ["N", 0.8333, 0.1667, 0.0703], ["Ga", 0.0, 0.5, 0.1128], ["Ga", 0.1667, 0.8333, 0.1128], ["Ga", 0.0, 0.0, 0.1128], ["Ga", 0.1667, 0.3333, 0.1128], ["Ga", 0.3333, 0.6667, 0.1128], ["Ga", 0.3333, 0.1667, 0.1128], ["Ga", 0.5, 0.5, 0.1128], ["Ga", 0.6667, 0.8333, 0.1128], ["Ga", 0.5, 0.0, 0.1128], ["Ga", 0.6667, 0.3333, 0.1128], ["Ga", 0.8333, 0.6667, 0.1128], ["Ga", 0.8333, 0.1667, 0.1128], ["N", 0.1667, 0.6667, 0.1266], ["N", 0.3333, 1.0, 0.1266], ["N", 0.1667, 0.1667, 0.1266], ["N", 0.3333, 0.5, 0.1266], ["N", 0.5, 0.8333, 0.1266], ["N", 0.5, 0.3333, 0.1266], ["N", 0.6667, 0.6667, 0.1266], ["N", 0.8333, 1.0, 0.1266], ["N", 0.6667, 0.1667, 0.1266], ["N", 0.8333, 0.5, 0.1266], ["N", 0.0, 0.8333, 0.1266], ["N", 1.0, 0.3333, 0.1266], ["Ga", 0.1667, 0.6667, 0.1691], ["Ga", 0.3333, 1.0, 0.1691], ["Ga", 0.1667, 0.1667, 0.1691], ["Ga", 0.3333, 0.5, 0.1691], ["Ga", 0.5, 0.8333, 0.1691], ["Ga", 0.5, 0.3333, 0.1691], ["Ga", 0.6667, 0.6667, 0.1691], ["Ga", 0.8333, 1.0, 0.1691], ["Ga", 0.6667, 0.1667, 0.1691], ["Ga", 0.8333, 0.5, 0.1691], ["Ga", 0.0, 0.8333, 0.1691], ["Ga", 1.0, 0.3333, 0.1691], ["N", 0.0, 0.5, 0.183], ["N", 0.1667, 0.8333, 0.183], ["N", 0.0, 0.0, 0.183], ["N", 0.1667, 0.3333, 0.183], ["N", 0.3333, 0.6667, 0.183], ["N", 0.3333, 0.1667, 0.183], ["N", 0.5, 0.5, 0.183], ["N", 0.6667, 0.8333, 0.183], ["N", 0.5, 0.0, 0.183], ["N", 0.6667, 0.3333, 0.183], ["N", 0.8333, 0.6667, 0.183], ["N", 0.8333, 0.1667, 0.183], ["Ga", 0.0, 0.5, 0.2255], ["Ga", 0.1667, 0.8333, 0.2255], ["Ga", 0.0, 0.0, 0.2255], ["Ga", 0.1667, 0.3333, 0.2255], ["Ga", 0.3333, 0.6667, 0.2255], ["Ga", 0.3333, 0.1667, 0.2255], ["Ga", 0.5, 0.5, 0.2255], ["Ga", 0.6667, 0.8333, 0.2255], ["Ga", 0.5, 0.0, 0.2255], ["Ga", 0.6667, 0.3333, 0.2255], ["Ga", 0.8333, 0.6667, 0.2255], ["Ga", 0.8333, 0.1667, 0.2255], ["N", 0.1667, 0.6667, 0.2394], ["N", 0.3333, 1.0, 0.2394], ["N", 0.1667, 0.1667, 0.2394], ["N", 0.3333, 0.5, 0.2394], ["N", 0.5, 0.8333, 0.2394], ["N", 0.5, 0.3333, 0.2394], ["N", 0.6667, 0.6667, 0.2394], ["N", 0.8333, 1.0, 0.2394], ["N", 0.6667, 0.1667, 0.2394], ["N", 0.8333, 0.5, 0.2394], ["N", 0.0, 0.8333, 0.2394], ["N", 1.0, 0.3333, 0.2394], ["H", 0.3333, 1.0, 0.2615], ["H", 0.1667, 0.1667, 0.2615], ["H", 0.3333, 0.5, 0.2615], ["H", 0.5, 0.8333, 0.2615], ["H", 0.6667, 0.6667, 0.2615], ["H", 0.6667, 0.1667, 0.2615], ["H", 0.8333, 0.5, 0.2615], ["H", 0.0, 0.8333, 0.2615], ["H", 1.0, 0.3333, 0.2615], ["P", 0.6452, 0.1384, 0.7458], ["O", 0.8113, 0.179, 0.8361], ["Tb", 0.4558, 0.877, 0.7813], ["Tb", 0.0104, 0.1328, 0.6771], ["O", 0.0118, 0.5871, 0.805], ["O", 0.8703, 0.6746, 0.6466], ["P", 0.1998, 0.7227, 0.7221], ["P", 0.6202, 0.7795, 0.8364], ["Tb", 0.8115, 0.3228, 0.6778], ["O", 0.1661, 0.0133, 0.7757], ["O", 0.3816, 0.3665, 0.8837], ["O", 0.9047, 0.7811, 0.9166], ["O", 0.2063, 0.1616, 0.7091], ["N", 0.7804, 0.5238, 0.7551], ["Tb", 0.5838, 0.3454, 0.7768], ["N", 0.4041, 0.2141, 0.9515], ["Tb", 0.3376, 0.5547, 0.8783], ["O", 0.0172, 0.2981, 0.7049], ["O", 0.3242, 0.8326, 0.7399], ["O", 0.6718, 0.3501, 0.965], ["O", 0.3442, 0.1374, 0.6467], ["O", 0.6577, 0.3154, 0.6504], ["O", 0.0104, 0.499, 0.6542], ["O", 0.4751, 0.0065, 0.8956], ["O", 0.1792, 0.4695, 0.8405], ["O", 0.6903, 0.4717, 0.8128], ["Tb", 0.1861, 0.4971, 0.6838], ["N", 0.762, 0.2501, 0.7671], ["Tb", 0.2619, 0.0625, 0.825], ["O", 0.3396, 0.46, 0.7126], ["O", 0.1997, 0.8772, 0.6481], ["Tb", 0.8634, 0.5504, 0.9265], ["O", 0.5203, 0.4781, 0.9642], ["Tb", 0.2095, 0.7002, 0.8286], ["O", 0.8155, 0.5075, 0.6994], ["Tb", 0.0008, 0.3407, 0.9372], ["Tb", 0.5294, 0.861, 0.9154], ["O", 0.3457, 0.65, 0.6459], ["P", 0.0131, 0.983, 0.7821], ["O", 0.3119, 0.663, 0.7922], ["Tb", 0.5837, 0.0243, 0.8479], ["N", 0.3856, 0.9487, 0.8206], ["N", 0.6352, 0.8862, 0.8102], ["P", 0.4924, 0.6805, 0.6577], ["N", 0.3057, 0.7438, 0.9574], ["P", 0.8146, 0.9809, 0.9495], ["N", 0.6349, 0.8628, 0.8677], ["N", 0.565, 0.4542, 0.7191], ["O", 0.5386, 0.6526, 0.7461], ["P", 0.7404, 0.5449, 0.724], ["N", 0.0251, 0.538, 0.9592], ["O", 0.2424, 0.7277, 0.6892], ["P", 0.7725, 0.3912, 0.8755], ["P", 0.1489, 0.6952, 0.9481], ["P", 0.5492, 0.3623, 0.95], ["N", 0.4926, 0.6149, 0.8363], ["Tb", 0.8825, 0.6676, 0.8192], ["O", 0.6489, 0.993, 0.7498], ["Tb", 0.87, 0.9203, 0.8743], ["O", 0.1353, 0.987, 0.9183], ["O", 0.7901, 0.9591, 0.916], ["N", 0.1013, 0.8161, 0.9593], ["O", 0.9576, 0.957, 0.6485], ["N", 0.5192, 0.551, 0.6526], ["P", 0.0225, 0.883, 0.9393], ["Tb", 0.0199, 0.6848, 0.6763], ["Tb", 0.1306, 0.2729, 0.7413], ["O", 0.0253, 0.1321, 0.8772], ["O", 0.094, 0.8226, 0.8453], ["Tb", 0.4684, 0.1971, 0.9006], ["O", 0.9083, 0.8228, 0.7811], ["Tb", 0.3825, 0.3278, 0.6771], ["O", 0.0236, 0.0426, 0.8132], ["O", 0.3826, 0.4024, 0.7608], ["N", 0.6178, 0.4268, 0.919], ["Tb", 0.2013, 0.2265, 0.9089], ["O", 0.4977, 0.7225, 0.69], ["N", 0.1961, 0.3208, 0.6548], ["O", 0.7942, 0.9453, 0.6997], ["O", 0.1588, 0.3063, 0.9561], ["O", 0.816, 0.1455, 0.6535], ["N", 0.1177, 0.5632, 0.7295], ["Tb", 0.9603, 0.4698, 0.7661], ["O", 0.2946, 0.0945, 0.8724], ["Tb", 0.651, 0.6573, 0.9341], ["N", 0.8068, 0.5419, 0.8693], ["Tb", 0.5465, 0.4425, 0.8468], ["O", 0.4643, 0.9861, 0.6461], ["Tb", 0.3028, 0.4743, 0.803], ["O", 0.106, 0.7963, 0.7198], ["N", 0.8574, 0.351, 0.8967], ["Tb", 0.6195, 0.9664, 0.683], ["O", 0.7624, 0.7683, 0.8382], ["O", 0.6783, 0.163, 0.7116], ["N", 0.4952, 0.118, 0.7539], ["O", 0.63, 0.2712, 0.8638], ["O", 0.3072, 0.7362, 0.8729], ["P", 0.4641, 0.5035, 0.7347], ["Tb", 0.7576, 0.8514, 0.7441], ["O", 0.1101, 0.6873, 0.9153], ["Tb", 0.2262, 0.8737, 0.8843], ["N", 0.6218, 0.8256, 0.6453], ["Tb", 0.773, 0.7752, 0.6694], ["O", 0.4007, 0.2928, 0.8148], ["O", 0.1401, 0.3882, 0.901], ["N", 0.9573, 0.9622, 0.9586], ["N", 0.8399, 0.1309, 0.9588], ["O", 0.3682, 0.0231, 0.6903], ["N", 0.9581, 0.0522, 0.7589], ["N", 0.6705, 0.8479, 0.9608], ["O", 0.4758, 0.6521, 0.915], ["P", 0.3424, 0.0036, 0.6583], ["O", 0.8043, 0.6395, 0.9625], ["Tb", 0.9981, 0.3023, 0.862], ["Tb", 0.2764, 0.0215, 0.7333], ["Tb", 0.8494, 0.1313, 0.7929], ["O", 0.7884, 0.7023, 0.7147], ["O", 0.0689, 0.3365, 0.7811]]}, "structure_after_r2scan": {"lattice_angstrom": [[9.567, 5.524, 0.0], [-9.567, 5.524, 0.0], [0.0, 0.0, 46.069]], "sites_fractional": [["Ga", 0.0002, 0.4953, 0.6116], ["Ga", 0.1696, 0.8372, 0.6059], ["Ga", 0.995, 0.992, 0.6094], ["Ga", 0.174, 0.3311, 0.6144], ["Ga", 0.3324, 0.6626, 0.6056], ["Ga", 0.333, 0.1661, 0.6055], ["Ga", 0.5042, 0.5075, 0.6108], ["Ga", 0.6651, 0.8352, 0.6063], ["Ga", 0.5011, 0.9979, 0.6054], ["Ga", 0.6647, 0.3302, 0.6112], ["Ga", 0.8379, 0.6631, 0.607], ["Ga", 0.8316, 0.1614, 0.6124], ["N", 0.1642, 0.665, 0.5961], ["N", 0.3357, 0.0008, 0.5928], ["N", 0.1631, 0.1613, 0.5958], ["N", 0.3336, 0.4959, 0.5947], ["N", 0.4956, 0.831, 0.5926], ["N", 0.5009, 0.3373, 0.5962], ["N", 0.6718, 0.6681, 0.5945], ["N", 0.8336, 0.0011, 0.5948], ["N", 0.6687, 0.1653, 0.5956], ["N", 0.8347, 0.4934, 0.5955], ["N", 0.003, 0.8325, 0.5937], ["N", 0.0025, 0.3299, 0.5981], ["Ga", 0.1652, 0.6653, 0.5527], ["Ga", 0.3337, 0.0003, 0.5512], ["Ga", 0.1651, 0.1666, 0.5533], ["Ga", 0.333, 0.4975, 0.553], ["Ga", 0.4995, 0.833, 0.5512], ["Ga", 0.5015, 0.3355, 0.5533], ["Ga", 0.6669, 0.6662, 0.5526], ["Ga", 0.8339, 0.0014, 0.5528], ["Ga", 0.6687, 0.1677, 0.5532], ["Ga", 0.8338, 0.4984, 0.5532], ["Ga", 0.9999, 0.8339, 0.552], ["Ga", 0.0007, 0.3324, 0.5547], ["N", 0.0, 0.5, 0.5388], ["N", 0.1667, 0.8333, 0.5388], ["N", 0.0, 0.0, 0.5388], ["N", 0.1667, 0.3333, 0.5388], ["N", 0.3333, 0.6667, 0.5388], ["N", 0.3333, 0.1667, 0.5388], ["N", 0.5, 0.5, 0.5388], ["N", 0.6667, 0.8333, 0.5388], ["N", 0.5, 0.0, 0.5388], ["N", 0.6667, 0.3333, 0.5388], ["N", 0.8333, 0.6667, 0.5388], ["N", 0.8333, 0.1667, 0.5388], ["Ga", 0.0, 0.5, 0.4963], ["Ga", 0.1667, 0.8333, 0.4963], ["Ga", 0.0, 0.0, 0.4963], ["Ga", 0.1667, 0.3333, 0.4963], ["Ga", 0.3333, 0.6667, 0.4963], ["Ga", 0.3333, 0.1667, 0.4963], ["Ga", 0.5, 0.5, 0.4963], ["Ga", 0.6667, 0.8333, 0.4963], ["Ga", 0.5, 0.0, 0.4963], ["Ga", 0.6667, 0.3333, 0.4963], ["Ga", 0.8333, 0.6667, 0.4963], ["Ga", 0.8333, 0.1667, 0.4963], ["N", 0.1667, 0.6667, 0.4824], ["N", 0.3333, 1.0, 0.4824], ["N", 0.1667, 0.1667, 0.4824], ["N", 0.3333, 0.5, 0.4824], ["N", 0.5, 0.8333, 0.4824], ["N", 0.5, 0.3333, 0.4824], ["N", 0.6667, 0.6667, 0.4824], ["N", 0.8333, 1.0, 0.4824], ["N", 0.6667, 0.1667, 0.4824], ["N", 0.8333, 0.5, 0.4824], ["N", 0.0, 0.8333, 0.4824], ["N", 1.0, 0.3333, 0.4824], ["Ga", 0.1667, 0.6667, 0.4399], ["Ga", 0.3333, 1.0, 0.4399], ["Ga", 0.1667, 0.1667, 0.4399], ["Ga", 0.3333, 0.5, 0.4399], ["Ga", 0.5, 0.8333, 0.4399], ["Ga", 0.5, 0.3333, 0.4399], ["Ga", 0.6667, 0.6667, 0.4399], ["Ga", 0.8333, 1.0, 0.4399], ["Ga", 0.6667, 0.1667, 0.4399], ["Ga", 0.8333, 0.5, 0.4399], ["Ga", 0.0, 0.8333, 0.4399], ["Ga", 1.0, 0.3333, 0.4399], ["N", 0.0, 0.5, 0.426], ["N", 0.1667, 0.8333, 0.426], ["N", 0.0, 0.0, 0.426], ["N", 0.1667, 0.3333, 0.426], ["N", 0.3333, 0.6667, 0.426], ["N", 0.3333, 0.1667, 0.426], ["N", 0.5, 0.5, 0.426], ["N", 0.6667, 0.8333, 0.426], ["N", 0.5, 0.0, 0.426], ["N", 0.6667, 0.3333, 0.426], ["N", 0.8333, 0.6667, 0.426], ["N", 0.8333, 0.1667, 0.426], ["Ga", 0.0, 0.5, 0.3835], ["Ga", 0.1667, 0.8333, 0.3835], ["Ga", 0.0, 0.0, 0.3835], ["Ga", 0.1667, 0.3333, 0.3835], ["Ga", 0.3333, 0.6667, 0.3835], ["Ga", 0.3333, 0.1667, 0.3835], ["Ga", 0.5, 0.5, 0.3835], ["Ga", 0.6667, 0.8333, 0.3835], ["Ga", 0.5, 0.0, 0.3835], ["Ga", 0.6667, 0.3333, 0.3835], ["Ga", 0.8333, 0.6667, 0.3835], ["Ga", 0.8333, 0.1667, 0.3835], ["N", 0.1667, 0.6667, 0.3696], ["N", 0.3333, 1.0, 0.3696], ["N", 0.1667, 0.1667, 0.3696], ["N", 0.3333, 0.5, 0.3696], ["N", 0.5, 0.8333, 0.3696], ["N", 0.5, 0.3333, 0.3696], ["N", 0.6667, 0.6667, 0.3696], ["N", 0.8333, 1.0, 0.3696], ["N", 0.6667, 0.1667, 0.3696], ["N", 0.8333, 0.5, 0.3696], ["N", 0.0, 0.8333, 0.3696], ["N", 1.0, 0.3333, 0.3696], ["H", 0.3333, 1.0, 0.3475], ["H", 0.1667, 0.1667, 0.3475], ["H", 0.3333, 0.5, 0.3475], ["H", 0.5, 0.8333, 0.3475], ["H", 0.6667, 0.6667, 0.3475], ["H", 0.6667, 0.1667, 0.3475], ["H", 0.8333, 0.5, 0.3475], ["H", 0.0, 0.8333, 0.3475], ["H", 1.0, 0.3333, 0.3475], ["Ga", 0.0035, 0.5078, 0.0005], ["Ga", 0.1583, 0.8364, 0.0004], ["Ga", 0.999, 0.999, 0.0005], ["Ga", 0.1695, 0.3313, 0.9958], ["Ga", 0.3273, 0.6784, 0.9961], ["Ga", 0.345, 0.1768, 0.9935], ["Ga", 0.4993, 0.5016, 0.0038], ["Ga", 0.6666, 0.8348, 0.0011], ["Ga", 0.4971, 0.998, 0.0053], ["Ga", 0.6707, 0.3371, 0.0048], ["Ga", 0.8301, 0.6649, 0.0012], ["Ga", 0.8357, 0.1623, 0.999], ["N", 0.166, 0.6742, 0.0152], ["N", 0.3321, 0.0053, 0.0116], ["N", 0.1733, 0.1668, 0.0113], ["N", 0.33, 0.5063, 0.0113], ["N", 0.4974, 0.8323, 0.0142], ["N", 0.4988, 0.3325, 0.0154], ["N", 0.6649, 0.6687, 0.0154], ["N", 0.8351, 0.0004, 0.0156], ["N", 0.6679, 0.1646, 0.0137], ["N", 0.8373, 0.5025, 0.0159], ["N", 0.995, 0.8339, 0.0155], ["N", 0.0018, 0.335, 0.012], ["Ga", 0.1668, 0.6675, 0.0565], ["Ga", 0.3313, 0.0014, 0.0559], ["Ga", 0.1684, 0.1673, 0.0546], ["Ga", 0.331, 0.501, 0.0549], ["Ga", 0.499, 0.831, 0.0567], ["Ga", 0.4982, 0.332, 0.057], ["Ga", 0.6672, 0.6674, 0.057], ["Ga", 0.8341, 0.0001, 0.0568], ["Ga", 0.6685, 0.1667, 0.057], ["Ga", 0.8355, 0.5017, 0.0573], ["Ga", 0.999, 0.8334, 0.0569], ["Ga", 0.0009, 0.3337, 0.0551], ["N", 0.0, 0.5, 0.0703], ["N", 0.1667, 0.8333, 0.0703], ["N", 0.0, 0.0, 0.0703], ["N", 0.1667, 0.3333, 0.0703], ["N", 0.3333, 0.6667, 0.0703], ["N", 0.3333, 0.1667, 0.0703], ["N", 0.5, 0.5, 0.0703], ["N", 0.6667, 0.8333, 0.0703], ["N", 0.5, 0.0, 0.0703], ["N", 0.6667, 0.3333, 0.0703], ["N", 0.8333, 0.6667, 0.0703], ["N", 0.8333, 0.1667, 0.0703], ["Ga", 0.0, 0.5, 0.1128], ["Ga", 0.1667, 0.8333, 0.1128], ["Ga", 0.0, 0.0, 0.1128], ["Ga", 0.1667, 0.3333, 0.1128], ["Ga", 0.3333, 0.6667, 0.1128], ["Ga", 0.3333, 0.1667, 0.1128], ["Ga", 0.5, 0.5, 0.1128], ["Ga", 0.6667, 0.8333, 0.1128], ["Ga", 0.5, 0.0, 0.1128], ["Ga", 0.6667, 0.3333, 0.1128], ["Ga", 0.8333, 0.6667, 0.1128], ["Ga", 0.8333, 0.1667, 0.1128], ["N", 0.1667, 0.6667, 0.1266], ["N", 0.3333, 1.0, 0.1266], ["N", 0.1667, 0.1667, 0.1266], ["N", 0.3333, 0.5, 0.1266], ["N", 0.5, 0.8333, 0.1266], ["N", 0.5, 0.3333, 0.1266], ["N", 0.6667, 0.6667, 0.1266], ["N", 0.8333, 1.0, 0.1266], ["N", 0.6667, 0.1667, 0.1266], ["N", 0.8333, 0.5, 0.1266], ["N", 0.0, 0.8333, 0.1266], ["N", 1.0, 0.3333, 0.1266], ["Ga", 0.1667, 0.6667, 0.1691], ["Ga", 0.3333, 1.0, 0.1691], ["Ga", 0.1667, 0.1667, 0.1691], ["Ga", 0.3333, 0.5, 0.1691], ["Ga", 0.5, 0.8333, 0.1691], ["Ga", 0.5, 0.3333, 0.1691], ["Ga", 0.6667, 0.6667, 0.1691], ["Ga", 0.8333, 1.0, 0.1691], ["Ga", 0.6667, 0.1667, 0.1691], ["Ga", 0.8333, 0.5, 0.1691], ["Ga", 0.0, 0.8333, 0.1691], ["Ga", 1.0, 0.3333, 0.1691], ["N", 0.0, 0.5, 0.183], ["N", 0.1667, 0.8333, 0.183], ["N", 0.0, 0.0, 0.183], ["N", 0.1667, 0.3333, 0.183], ["N", 0.3333, 0.6667, 0.183], ["N", 0.3333, 0.1667, 0.183], ["N", 0.5, 0.5, 0.183], ["N", 0.6667, 0.8333, 0.183], ["N", 0.5, 0.0, 0.183], ["N", 0.6667, 0.3333, 0.183], ["N", 0.8333, 0.6667, 0.183], ["N", 0.8333, 0.1667, 0.183], ["Ga", 0.0, 0.5, 0.2255], ["Ga", 0.1667, 0.8333, 0.2255], ["Ga", 0.0, 0.0, 0.2255], ["Ga", 0.1667, 0.3333, 0.2255], ["Ga", 0.3333, 0.6667, 0.2255], ["Ga", 0.3333, 0.1667, 0.2255], ["Ga", 0.5, 0.5, 0.2255], ["Ga", 0.6667, 0.8333, 0.2255], ["Ga", 0.5, 0.0, 0.2255], ["Ga", 0.6667, 0.3333, 0.2255], ["Ga", 0.8333, 0.6667, 0.2255], ["Ga", 0.8333, 0.1667, 0.2255], ["N", 0.1667, 0.6667, 0.2394], ["N", 0.3333, 1.0, 0.2394], ["N", 0.1667, 0.1667, 0.2394], ["N", 0.3333, 0.5, 0.2394], ["N", 0.5, 0.8333, 0.2394], ["N", 0.5, 0.3333, 0.2394], ["N", 0.6667, 0.6667, 0.2394], ["N", 0.8333, 1.0, 0.2394], ["N", 0.6667, 0.1667, 0.2394], ["N", 0.8333, 0.5, 0.2394], ["N", 0.0, 0.8333, 0.2394], ["N", 1.0, 0.3333, 0.2394], ["H", 0.3333, 1.0, 0.2615], ["H", 0.1667, 0.1667, 0.2615], ["H", 0.3333, 0.5, 0.2615], ["H", 0.5, 0.8333, 0.2615], ["H", 0.6667, 0.6667, 0.2615], ["H", 0.6667, 0.1667, 0.2615], ["H", 0.8333, 0.5, 0.2615], ["H", 0.0, 0.8333, 0.2615], ["H", 1.0, 0.3333, 0.2615], ["P", 0.6442, 0.135, 0.7439], ["O", 0.8135, 0.1931, 0.8365], ["Tb", 0.4615, 0.884, 0.7809], ["Tb", 0.015, 0.1302, 0.678], ["O", 0.0176, 0.5908, 0.8042], ["O", 0.8705, 0.6722, 0.6459], ["P", 0.1969, 0.7229, 0.7224], ["P", 0.6277, 0.7868, 0.8361], ["Tb", 0.8159, 0.3249, 0.6774], ["O", 0.1651, 0.0121, 0.7762], ["O", 0.3896, 0.3725, 0.8837], ["O", 0.9114, 0.7841, 0.9163], ["O", 0.2063, 0.1613, 0.7084], ["N", 0.7771, 0.5163, 0.7548], ["Tb", 0.5761, 0.3425, 0.7768], ["N", 0.4097, 0.2197, 0.952], ["Tb", 0.3425, 0.5611, 0.8783], ["O", 0.0175, 0.2986, 0.7047], ["O", 0.3163, 0.8306, 0.7414], ["O", 0.6773, 0.356, 0.9652], ["O", 0.3469, 0.1373, 0.6464], ["O", 0.6587, 0.3186, 0.6501], ["O", 0.0153, 0.5017, 0.6535], ["O", 0.4804, 0.0143, 0.8944], ["O", 0.185, 0.4789, 0.8403], ["O", 0.6954, 0.4695, 0.8125], ["Tb", 0.19, 0.4992, 0.6843], ["N", 0.7652, 0.2327, 0.7658], ["Tb", 0.2619, 0.0675, 0.8252], ["O", 0.3387, 0.4576, 0.713], ["O", 0.2022, 0.8775, 0.6479], ["Tb", 0.8678, 0.5535, 0.9264], ["O", 0.5259, 0.4845, 0.9643], ["Tb", 0.2152, 0.7066, 0.8281], ["O", 0.8161, 0.5099, 0.6988], ["Tb", 0.0054, 0.3444, 0.9369], ["Tb", 0.5471, 0.8739, 0.9125], ["O", 0.347, 0.6515, 0.6461], ["P", 0.0119, 0.9813, 0.7818], ["O", 0.3196, 0.6698, 0.7919], ["Tb", 0.5878, 0.0339, 0.8474], ["N", 0.3893, 0.9579, 0.8202], ["N", 0.6443, 0.8937, 0.8094], ["P", 0.4936, 0.681, 0.6578], ["N", 0.3085, 0.7481, 0.9591], ["P", 0.8201, 0.9833, 0.9495], ["N", 0.6472, 0.8731, 0.8672], ["N", 0.5649, 0.4537, 0.7181], ["O", 0.5357, 0.6465, 0.747], ["P", 0.7402, 0.5427, 0.7239], ["N", 0.0292, 0.5406, 0.9594], ["O", 0.2468, 0.7307, 0.6901], ["P", 0.7798, 0.3961, 0.8747], ["P", 0.1539, 0.6984, 0.9485], ["P", 0.5543, 0.3679, 0.9502], ["N", 0.4977, 0.6241, 0.8364], ["Tb", 0.8854, 0.6693, 0.8183], ["O", 0.6313, 0.9795, 0.7427], ["Tb", 0.8835, 0.921, 0.874], ["O", 0.1394, 0.9911, 0.9186], ["O", 0.8013, 0.9624, 0.916], ["N", 0.1056, 0.819, 0.9593], ["O", 0.9561, 0.9538, 0.6481], ["N", 0.5187, 0.5507, 0.6522], ["P", 0.0268, 0.8855, 0.9393], ["Tb", 0.0224, 0.6855, 0.6761], ["Tb", 0.1306, 0.2734, 0.7415], ["O", 0.0316, 0.137, 0.8759], ["O", 0.0966, 0.829, 0.8457], ["Tb", 0.4732, 0.2048, 0.9001], ["O", 0.907, 0.8217, 0.7806], ["Tb", 0.3875, 0.3263, 0.6773], ["O", 0.0194, 0.0387, 0.8132], ["O", 0.3836, 0.3952, 0.7604], ["N", 0.6219, 0.4327, 0.9193], ["Tb", 0.2063, 0.2296, 0.9082], ["O", 0.4993, 0.7188, 0.6903], ["N", 0.1981, 0.3195, 0.6545], ["O", 0.799, 0.9448, 0.6996], ["O", 0.1652, 0.3117, 0.9563], ["O", 0.8177, 0.146, 0.6532], ["N", 0.1115, 0.5621, 0.7289], ["Tb", 0.9563, 0.4653, 0.766], ["O", 0.2934, 0.1003, 0.8729], ["Tb", 0.6551, 0.6604, 0.9329], ["N", 0.8143, 0.5478, 0.8694], ["Tb", 0.5545, 0.4531, 0.8466], ["O", 0.4669, 0.9873, 0.6463], ["Tb", 0.3087, 0.4789, 0.8029], ["O", 0.1038, 0.7972, 0.7193], ["N", 0.8614, 0.354, 0.8966], ["Tb", 0.6208, 0.9657, 0.6855], ["O", 0.7649, 0.7696, 0.8379], ["O", 0.6787, 0.1716, 0.7103], ["N", 0.4969, 0.1207, 0.7526], ["O", 0.634, 0.2782, 0.8638], ["O", 0.3188, 0.7468, 0.8726], ["P", 0.4639, 0.4997, 0.7346], ["Tb", 0.7547, 0.8507, 0.7444], ["O", 0.1186, 0.6904, 0.9157], ["Tb", 0.2313, 0.879, 0.8846], ["N", 0.6228, 0.8264, 0.6457], ["Tb", 0.7714, 0.77, 0.6698], ["O", 0.4028, 0.3013, 0.8151], ["O", 0.1458, 0.3918, 0.9008], ["N", 0.9617, 0.9642, 0.9589], ["N", 0.8464, 0.1338, 0.9586], ["O", 0.3672, 0.0231, 0.6904], ["N", 0.9599, 0.0523, 0.7585], ["N", 0.6751, 0.8517, 0.9605], ["O", 0.4785, 0.6596, 0.9153], ["P", 0.3447, 0.0038, 0.6584], ["O", 0.8098, 0.6462, 0.9627], ["Tb", 0.0035, 0.3094, 0.8617], ["Tb", 0.2755, 0.0217, 0.7339], ["Tb", 0.8595, 0.1351, 0.7947], ["O", 0.7875, 0.701, 0.7158], ["O", 0.0743, 0.3382, 0.7823]]}, "definitions": "The barrier for holes is the channel's valence edge less the insulator's, and that for electrons is the insulator's conduction edge less the channel's. By our own rule, the glass's valence edge passes over one filled level for every 20 anions, which in oxides usually puts it 0.2 to 0.7 eV under the highest, and with nitrogen can put it further. Its conduction edge passes over up to as many empty levels that are spread over fewer than ten atoms.", "run_times": ["r²SCAN and HSE06 on the channel's crystal in our DFT code (4 atoms): 11 s on 16 vCPUs (Intel Xeon).", "melt, quench and vibrations of the glass with PET-MAD, 6 runs (103 atoms): 899 to 2,210 s each on 4 vCPUs (AMD EPYC, Intel Xeon).", "r²SCAN relaxation of the glass in our DFT code, 6 runs (103 atoms): 156 to 499 s each on 16 vCPUs (AMD EPYC, Intel Xeon).", "levels of the glass in our DFT code, once with HSE06 and twice with dielectric-dependent PBE0, 6 runs (103 atoms): 194 to 266 s each on 16 vCPUs (AMD EPYC).", "melt and quench of the insulator on the channel with PET-MAD, 10 runs (286 atoms): 1,397 to 1,764 s each on 16 vCPUs (AMD EPYC).", "r²SCAN relaxation of the stack in our DFT code, 10 runs (376 atoms): 423 to 1,496 s each on 16 vCPUs (AMD EPYC, Intel Xeon)."]}